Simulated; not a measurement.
{"formula": "Na2MgGaF7", "space_group": "Imma", "property": "spin–orbit splittings at the band edges", "method": {"name": "r²SCAN with spin–orbit coupling", "program": "dft", "known_error": "In our tests on 11 semiconductors with no atom heavier than tellurium, r²SCAN's split-off energies were typically 5% under the measured ones (in Carrier and Wei, arXiv:cond-mat/0403409), while its gaps are usually too narrow, and its spin splittings have had only one test against measurement (Sakano et al., arXiv:1205.3005)."}, "notes": ["The bands, and so the gap, were made self-consistent with spin–orbit coupling, with no atom moved.", "The crystal has an inversion, which with time reversal keeps every level twofold, so no band's spins are split.", "Coordinates of k are in the reciprocal axes of the conventional cell.", "The remaining notes are on the crystal's structure and ground state.", "The gap of a halide in r²SCAN is typically 25 to 35% too narrow, by our tests."], "structure": {"cell": {"a": 7.115, "b": 10.151, "c": 7.388}, "sites": [["Na", "4a", 0, 0, 0], ["Na", "4c", 0.25, 0.25, 0.25], ["Mg", "4d", 0.25, 0.25, 0.75], ["Ga", "4b", 0, 0, 0.5], ["F", "4e", 0, 0.25, 0.8503], ["F", "8h", 0, 0.0899, 0.272], ["F", "16j", 0.1952, 0.1153, 0.5663]], "relaxed_in": "r²SCAN", "starting_structure": "a calculated one from the Materials Project"}, "values": {"r²SCAN_gap_without_the_coupling_eV": 6.94, "r²SCAN_gap_with_the_coupling_eV": 6.94, "valence_top_at": "near k = (0.52, 0.02, 0)", "conduction_bottom_at": "Γ", "valence_spin_splitting_meV": 0, "valence_spin_splitting_coefficient_α_eV_Å": 0, "conduction_spin_splitting_meV": 0, "conduction_spin_splitting_coefficient_α_eV_Å": 0}, "ground_state": {"method": "r²SCAN", "program": "dft", "energy_above_hull_meV_per_atom": 0, "magnetic_order": "none"}, "notes_on_the_results": {"notes": ["Without the coupling, neither edge is a threefold level that lies clear of the other bands, so no split-off energy is given."]}, "run_times": {"this_property": ["r²SCAN+SOC single point with band energies (22 atoms, 45 k-points, with a search for the band edges over many further k-points): 10 s on 16 vCPUs (AMD EPYC)."]}}